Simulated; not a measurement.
{"formula": "Y3Cu9Zn2", "space_group": "Immm", "property": "Bader charges", "method": {"name": "r²SCAN, with Bader's analysis of the density", "program": "our DFT code", "known_error": "In our tests on over 100 crystals, our DFT code's and VASP's mean charges of an element differed by 0.01 e in the median, and by about 0.3 e at most, in perchlorates, where our DFT code's match a calculation with all the electrons."}, "notes": ["Sites are numbered by element in the order of the structure's list, and are given only where an element's atoms differ by 0.05 e or more.", "A Bader charge is not an oxidation state: in a salt it's usually smaller, and in an alloy it also counts how the atoms share the space.", "Our own script averages the atoms' charges, and gives any maximum of the density on a bond between two like atoms of a non-metal or metalloid to those atoms.", "Electrons between the atoms, as in an electride, count as an atom's unless the density has a maximum there."], "values": {"mean_charges_e": {"Y": 1.7, "Cu": -0.54, "Zn": -0.11}, "charges_of_unlike_sites_e": {"Cu1": -0.4, "Cu2": -0.51, "Cu3": -0.61}, "mean_basin_volumes_Å3": {"Y": 15.2, "Cu": 16.1, "Zn": 15.1}}, "structure": {"cell": {"a": 4.166, "b": 8.687, "c": 12.212}, "sites": [["Y", "2a", 0, 0, 0], ["Y", "4i", 0, 0, 0.2997], ["Cu", "2d", 0.5, 0, 0.5], ["Cu", "8l", 0, 0.283, 0.1249], ["Cu", "8l", 0, 0.355, 0.3277], ["Zn", "4h", 0, 0.205, 0.5]], "relaxed_in": "r²SCAN", "starting_structure": "a calculated one from the Alexandria database"}, "ground_state": {"method": "r²SCAN", "program": "our DFT code", "energy_above_hull_meV_per_atom": 33, "magnetic_order": "none"}, "run_times": {"this_property": ["Our DFT code, r²SCAN single point with Bader charges (14 atoms, 400 k-points): 35 s on 16 vCPUs (Intel Xeon)."]}}